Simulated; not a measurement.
{"material": "amorphous SiO₂/largely crystalline HfO₂ with an oxide layer of 50% Cs and 50% Hg", "family": "dipole layers between amorphous silica and largely crystalline hafnia", "design": {"dopant": "Hg", "codopant": "Cs", "share": 50}, "added_cations_1e14_per_cm2": {"Cs": 3.63, "Hg": 3.63}, "method": "Learned potentials made this structure. NEP89 quenched the two films, and PET-MAD relaxed them, and then, with every mass set to 25 u, melted the middle of the stack at 5000 K, held it at 3200 K for 4.5 ps, cooled it to 1400 K in 9 ps and then to 100 K, and relaxed it. r²SCAN at 500 eV (PAW, Γ point, dipole correction) then relaxed it for up to 12 steps, towards 0.12 eV/Å. Atoms tagged 0 stayed where the potentials put them, and those tagged 2 moved as one body. The undoped stacks' and crystalline oxides' values were calculated beforehand in the DFT code, with the same PAW files. A threshold shift is the vacuum step of a blank, which is the same stack with a layer of HfO₂, less this stack's.", "check_against_measurements": "This method missed its check: for six elements, differences between mean shifts were 0.32 V off, where 0.25 was allowed and predicting no change gives 0.44. That supports a large change's direction, and not its size. The other quantities are unchecked. No measured shift was compared for Cs. No measured shift was compared for Hg.", "limits": "There is no silicon channel, gate metal or fixed charge, and the layer was put at the interface by hand. The potentials have no explicit long-range electrostatics. PET-MAD's energies favour large dipoles more than r²SCAN's do, so it probably exaggerates differences between layers. The slab's free faces can set its gap. The melt's height is fixed by an assumed volume for each oxide, which the added thickness mostly repeats.", "note": "This is one small glass. Its step scatters from glass to glass by 0.6 to 1.2 V, depending on the layer, so only the mean of many is a prediction. A state's shares are as the DFT code divides it among the atoms, and another division would give other shares.", "zero_of_the_shifts": "The blank only adds HfO₂ to HfO₂, which should shift nothing, yet its vacuum step lies 0.26 ± 0.05 V from that of the stack with no layer, for an unknown cause. So the zero of these shifts is unsure by about that much, and those from the blank were mostly more negative than the measured ones.", "threshold_shift_of_all_cells_V": {"mean": -1.656, "standard_error": 0.107, "cells": 99, "mean_from_the_stack_with_no_layer": -1.392}, "r2SCAN": {"vacuum_step_hafnia_less_silica_eV": 0.693, "slab_gap_eV": 1.97, "highest_filled_state_shares": {"Si": 0.0, "O": 0.95, "Hf": 0.04, "Hg": 0.0, "Cs": 0.01}, "lowest_empty_state_shares": {"Si": 0.03, "O": 0.54, "Hf": 0.03, "Hg": 0.38, "Cs": 0.03}, "threshold_shift_V": -2.714, "largest_force_left_eV_per_angstrom": 0.611, "dopants": {"Cs": {"effective_coordination_number": 6.61, "oxygen_bond_angstrom": 3.141, "share_of_its_oxygens_on_Si": 0.58, "share_of_its_oxygens_on_Hf": 0.38}, "Hg": {"effective_coordination_number": 2.24, "oxygen_bond_angstrom": 2.042, "share_of_its_oxygens_on_Si": 0.38, "share_of_its_oxygens_on_Hf": 0.5}}, "Si_O_Si_bridges": 46, "oxygens_on_one_Si": 4, "O_O_bonds": 0}, "structure_from_the_learned_potentials": {"cell_angstrom": [10.5, 10.5, 30.0], "elements": "Si O O Si O O Si O O O O O O O O O O O Si Si O Si O O O O Si Si O O Si O O Si Si O Si O Si Si O O O O Si Si O O O O O O O Si Si O O O Si Si Si O O Si O O O Si O O O Si O Hf Hf O Hf O O O Hf O O Hf O O O O O O Hf Hf Hf O O O O Hf O Hf Hf O O Hf Hf O O Hf O Hf Hf O Hf O Hf O Hf O O O O O Hf O O Hf O O O Hf O O O O O O O O O O O Hf O Hf Hg O Cs O O Cs Cs Hg O O Hg O Cs Hg", "tags": "11011001011100100110111101100100010001010000011110010010001101101000101011122212211221222112121122221112122112222112111122112212112121122122111211111111111111", "positions_angstrom": [[3.568, 10.029, 12.821], [3.246, 6.895, 9.837], [6.627, 9.704, 5.569], [8.822, 1.705, 12.943], [3.715, 9.871, 14.422], [6.718, 4.893, 7.763], [4.509, 2.993, 8.476], [5.858, 2.958, 9.376], [7.6, 8.615, 7.86], [9.145, 9.366, 9.974], [5.18, 7.37, 11.292], [6.695, 9.983, 10.156], [5.556, 5.339, 5.425], [1.045, 4.351, 6.086], [4.026, 9.498, 9.89], [8.348, 3.036, 8.426], [1.243, 9.675, 5.7], [7.55, 4.564, 10.417], [0.673, 6.134, 11.296], [0.204, 8.68, 6.476], [3.137, 8.646, 12.064], [6.546, 10.228, 11.769], [2.322, 0.559, 12.588], [0.523, 7.526, 10.442], [4.457, 6.346, 7.545], [8.502, 3.297, 12.632], [3.879, 8.095, 10.715], [7.862, 9.688, 6.646], [9.864, 2.401, 6.389], [1.358, 4.902, 10.459], [4.021, 10.445, 8.585], [7.293, 3.114, 5.978], [2.915, 6.08, 5.452], [0.846, 3.421, 9.999], [3.371, 5.82, 8.608], [4.822, 3.277, 6.896], [7.117, 3.914, 9.006], [7.544, 0.888, 12.314], [1.555, 5.878, 6.342], [8.839, 4.279, 11.365], [3.652, 4.265, 9.025], [3.831, 10.454, 5.465], [1.917, 5.953, 7.923], [3.85, 1.557, 8.675], [6.113, 4.17, 6.424], [1.133, 0.866, 11.512], [7.492, 7.433, 10.279], [8.929, 1.516, 14.537], [5.014, 0.115, 12.222], [1.891, 1.73, 6.318], [5.171, 9.845, 7.604], [1.628, 2.242, 10.803], [8.015, 0.734, 7.134], [0.844, 2.901, 6.822], [6.731, 7.293, 11.743], [9.223, 9.119, 5.968], [2.683, 10.059, 7.75], [0.941, 3.118, 8.436], [0.179, 8.951, 9.696], [7.691, 8.833, 9.486], [2.395, 0.167, 6.263], [6.976, 8.814, 12.461], [10.218, 1.092, 12.31], [8.362, 2.306, 6.955], [1.021, 10.141, 10.447], [4.749, 7.971, 5.546], [0.517, 7.113, 6.084], [4.431, 6.442, 5.931], [9.66, 5.628, 11.707], [0.293, 8.938, 8.083], [9.827, 3.331, 10.503], [5.069, 9.499, 6.005], [2.359, 7.102, 20.308], [6.666, 1.996, 20.463], [1.886, 4.13, 17.774], [3.78, 9.129, 22.755], [4.897, 7.38, 23.044], [6.262, 0.378, 24.516], [2.218, 4.245, 20.132], [3.778, 5.634, 22.756], [4.895, 0.379, 23.041], [7.645, 3.699, 20.577], [2.272, 4.049, 15.767], [7.56, 9.123, 24.145], [3.78, 2.131, 22.754], [10.4, 7.494, 20.984], [9.03, 5.626, 22.756], [6.306, 2.123, 22.558], [8.705, 0.373, 24.567], [10.446, 1.762, 19.053], [9.136, 0.114, 19.442], [2.312, 9.128, 24.149], [0.634, 5.709, 20.307], [3.456, 3.881, 24.568], [5.391, 2.255, 18.755], [7.716, 4.075, 17.473], [8.704, 3.872, 24.566], [4.894, 3.882, 23.042], [8.709, 7.375, 24.573], [7.557, 2.123, 24.142], [4.017, 0.713, 19.229], [7.636, 0.244, 20.874], [4.936, 4.098, 20.951], [2.309, 2.13, 24.144], [3.935, 5.636, 20.102], [1.013, 3.88, 24.518], [9.031, 9.123, 22.755], [1.278, 8.921, 20.453], [7.67, 7.62, 20.64], [10.149, 7.375, 23.047], [10.145, 3.875, 23.042], [1.06, 9.118, 22.564], [7.56, 5.624, 24.145], [7.703, 9.413, 18.713], [6.42, 9.092, 20.227], [3.461, 7.382, 24.575], [1.322, 2.095, 20.384], [6.052, 5.604, 18.968], [6.987, 7.847, 15.43], [5.099, 0.568, 20.894], [6.308, 9.121, 22.56], [6.268, 7.375, 24.518], [5.616, 4.034, 17.797], [2.545, 2.17, 18.551], [6.263, 3.878, 24.516], [2.309, 5.63, 24.148], [2.425, 0.24, 20.361], [1.056, 2.123, 22.56], [9.102, 5.499, 19.622], [9.172, 3.489, 19.013], [6.307, 5.625, 22.56], [0.225, 9.36, 18.841], [1.057, 5.624, 22.562], [10.395, 3.691, 20.835], [3.821, 4.932, 18.122], [3.455, 0.381, 24.566], [9.029, 2.122, 22.752], [4.842, 9.54, 18.771], [1.018, 7.374, 24.523], [1.014, 0.38, 24.517], [10.45, 0.269, 21.03], [7.194, 5.757, 20.602], [5.085, 7.199, 20.887], [10.145, 0.374, 23.042], [8.333, 2.859, 15.976], [5.581, 4.112, 15.76], [5.154, 3.657, 12.649], [1.058, 5.809, 18.356], [8.016, 1.781, 18.88], [9.547, 8.322, 13.649], [9.14, 7.282, 17.464], [1.796, 5.18, 14.265], [10.444, 3.622, 17.4], [1.428, 6.411, 12.696], [6.303, 5.948, 15.424], [7.073, 6.127, 12.723], [1.139, 0.874, 16.239], [5.363, 8.878, 15.017]]}, "structure_after_r2SCAN": {"cell_angstrom": [10.5, 10.5, 30.0], "elements": "Si O O Si O O Si O O O O O O O O O O O Si Si O Si O O O O Si Si O O Si O O Si Si O Si O Si Si O O O O Si Si O O O O O O O Si Si O O O Si Si Si O O Si O O O Si O O O Si O Hf Hf O Hf O O O Hf O O Hf O O O O O O Hf Hf Hf O O O O Hf O Hf Hf O O Hf Hf O O Hf O Hf Hf O Hf O Hf O Hf O O O O O Hf O O Hf O O O Hf O O O O O O O O O O O Hf O Hf Hg O Cs O O Cs Cs Hg O O Hg O Cs Hg", "tags": "11011001011100100110111101100100010001010000011110010010001101101000101011122212211221222112121122221112122112222112111122112212112121122122111211111111111111", "positions_angstrom": [[3.727, 10.043, 12.862], [3.245, 6.894, 9.836], [6.627, 9.704, 5.569], [8.894, 1.695, 12.819], [3.949, 9.995, 14.428], [6.718, 4.893, 7.763], [4.509, 2.993, 8.476], [5.863, 2.956, 9.356], [7.6, 8.615, 7.86], [9.177, 9.476, 9.939], [5.293, 7.323, 11.104], [6.704, 9.992, 10.075], [5.556, 5.339, 5.425], [1.045, 4.351, 6.086], [4.019, 9.48, 9.864], [8.348, 3.036, 8.426], [1.243, 9.675, 5.7], [7.568, 4.576, 10.394], [0.67, 6.18, 11.247], [0.204, 8.68, 6.476], [3.343, 8.622, 12.12], [6.586, 10.256, 11.695], [2.42, 0.521, 12.527], [0.478, 7.531, 10.348], [4.457, 6.346, 7.545], [8.565, 3.302, 12.603], [3.946, 8.08, 10.71], [7.862, 9.688, 6.646], [9.864, 2.401, 6.389], [1.381, 4.922, 10.456], [4.021, 10.445, 8.585], [7.293, 3.114, 5.978], [2.915, 6.08, 5.452], [0.869, 3.439, 10.006], [3.371, 5.82, 8.608], [4.822, 3.277, 6.896], [7.117, 3.914, 9.006], [7.629, 0.915, 12.14], [1.555, 5.878, 6.342], [8.857, 4.311, 11.352], [3.652, 4.265, 9.025], [3.831, 10.454, 5.465], [1.917, 5.953, 7.923], [3.85, 1.557, 8.675], [6.113, 4.17, 6.424], [1.24, 0.858, 11.471], [7.637, 7.458, 10.248], [8.986, 1.41, 14.395], [5.079, 0.198, 12.112], [1.891, 1.73, 6.318], [5.171, 9.845, 7.604], [1.682, 2.251, 10.758], [8.015, 0.734, 7.134], [0.844, 2.901, 6.822], [6.811, 7.32, 11.679], [9.223, 9.119, 5.968], [2.683, 10.059, 7.75], [0.941, 3.118, 8.436], [0.192, 8.988, 9.687], [7.744, 8.867, 9.475], [2.395, 0.167, 6.263], [6.992, 8.836, 12.373], [10.299, 1.105, 12.203], [8.362, 2.306, 6.955], [1.102, 10.13, 10.407], [4.749, 7.971, 5.546], [0.517, 7.113, 6.084], [4.431, 6.442, 5.931], [9.686, 5.651, 11.678], [0.293, 8.938, 8.083], [9.844, 3.364, 10.475], [5.069, 9.499, 6.005], [3.089, 7.437, 19.796], [7.406, 2.184, 19.937], [2.66, 4.495, 17.34], [4.504, 9.41, 22.208], [5.622, 7.662, 22.497], [6.986, 0.659, 23.97], [2.97, 4.64, 19.59], [4.503, 5.916, 22.209], [5.619, 0.661, 22.494], [8.376, 3.902, 20.039], [3.083, 4.295, 15.306], [8.285, 9.404, 23.598], [4.504, 2.413, 22.207], [11.117, 7.784, 20.43], [9.754, 5.908, 22.209], [7.031, 2.405, 22.011], [9.429, 0.655, 24.02], [11.117, 1.958, 18.477], [9.812, 0.32, 18.899], [3.036, 9.409, 23.602], [1.384, 6.018, 19.768], [4.18, 4.163, 24.021], [6.104, 2.534, 18.278], [8.419, 4.356, 17.057], [9.429, 4.153, 24.019], [5.619, 4.164, 22.495], [9.434, 7.657, 24.026], [8.282, 2.404, 23.596], [4.667, 1.079, 18.665], [8.409, 0.478, 20.387], [5.662, 4.396, 20.387], [3.034, 2.411, 23.597], [4.676, 5.994, 19.645], [1.738, 4.162, 23.971], [9.756, 9.404, 22.208], [1.993, 9.199, 19.914], [8.434, 7.88, 20.282], [10.873, 7.656, 22.5], [10.869, 4.156, 22.496], [1.785, 9.4, 22.018], [8.284, 5.906, 23.598], [8.296, 9.625, 18.215], [7.166, 9.261, 19.815], [4.186, 7.664, 24.028], [1.95, 2.275, 19.862], [6.848, 6.0, 18.566], [7.39, 8.171, 15.26], [5.844, 0.71, 20.269], [7.032, 9.403, 22.014], [6.992, 7.657, 23.971], [6.345, 4.373, 17.478], [3.241, 2.498, 18.102], [6.988, 4.16, 23.969], [3.034, 5.912, 23.601], [3.146, 0.507, 19.835], [1.781, 2.405, 22.013], [9.86, 5.749, 19.105], [9.916, 3.713, 18.483], [7.032, 5.907, 22.013], [0.902, 9.612, 18.296], [1.782, 5.905, 22.015], [11.146, 3.938, 20.26], [4.585, 5.35, 17.663], [4.18, 0.663, 24.02], [9.753, 2.404, 22.205], [5.279, 9.953, 17.804], [1.742, 7.656, 23.976], [1.738, 0.661, 23.97], [11.177, 0.561, 20.468], [8.068, 5.977, 20.128], [5.752, 7.661, 20.344], [10.87, 0.656, 22.496], [8.638, 2.901, 15.711], [6.212, 4.346, 15.491], [5.318, 3.644, 12.932], [1.821, 6.197, 17.818], [8.705, 1.983, 18.302], [9.661, 8.638, 13.551], [9.818, 7.469, 16.976], [2.217, 5.406, 14.007], [11.24, 3.967, 16.98], [1.427, 6.6, 12.597], [6.727, 6.294, 15.184], [7.158, 6.137, 12.638], [1.66, 1.139, 15.835], [5.685, 9.345, 15.781]]}, "run_times": ["melt and quench of 2 cells with the learned potential PET-MAD, 64 runs (158 atoms): 2,548 to 8,130 s each on 4 vCPUs (AMD EPYC, Intel Xeon).", "r²SCAN relaxation, 119 runs (158 atoms): 164 to 1,508 s each on 16 vCPUs (AMD EPYC, Intel Xeon).", "HSE06 single point, 3 runs (158 atoms): 474 to 675 s each on 16 vCPUs (AMD EPYC)."]}